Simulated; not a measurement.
{"formula": "Er3BeCrS7", "space_group": "P6_3", "property": "electric field gradients and quadrupole couplings", "method": {"name": "r²SCAN", "program": "our DFT code", "known_error": "In our tests on 74 crystals, none a known magnet or with a U, 83 quadrupole couplings lay typically 10% from the measured ones, but small ones can be far off, and in four salts with nearly degenerate d orbitals Fe's Mössbauer splittings were mostly 1.6 to 3 times too large."}, "notes": ["The gradients are for atoms at rest. Vzz is the tensor's principal value of largest size. A coupling is the size of eQVzz/h, for the isotope's tabulated quadrupole moment Q (Stone, IAEA, INDC(NDS)-0833, 2021). A site's number counts its element's sites in the structure's order.", "The gradients are those of the magnetic state, whose order, uneven filling of the orbitals or slight distortion can give a site a gradient or an asymmetry that the structure's symmetry forbids. Where it makes a site's atoms differ, the largest is given. An NQR line leaves out the hyperfine field of that order, which would split it.", "Any hyperfine field from the 4f moments of Er is left out.", "The remaining notes are on the crystal's structure and ground state.", "Er is calculated as trivalent, with its 4f electrons held in the core, so their moment and levels are left out. Its PAW file is pslibrary's, regenerated with an added f projector that was set by agreement with VASP.", "r²SCAN can choose the wrong magnetic order, or give one to a crystal that really has none."], "caution": "The crystal's structure or ground state is in some doubt; see the notes after the results.", "structure": {"cell": {"a": 9.484, "c": 5.999}, "sites": [["Er", "6c", 0.1549, 0.3958, 0], ["Be", "2b", "1/3", "2/3", 0.4129], ["Cr", "2a", 0, 0, 0.3344], ["S", "2b", "1/3", "2/3", 0.764], ["S", "6c", 0.099, 0.2291, 0.5907], ["S", "6c", 0.0999, 0.5791, 0.2767]], "relaxed_in": "r²SCAN", "starting_structure": "a calculated one from the Materials Project"}, "values": {"sites": {"Er": {"Vzz_1e21_V_per_m2": null}, "Be": {"Vzz_1e21_V_per_m2": 0.113, "asymmetry": 0.0, "isotope": "9Be", "quadrupole_coupling_size_MHz": 0.144, "highest_NQR_line_MHz": 0.072}, "Cr": {"Vzz_1e21_V_per_m2": -1.09, "asymmetry": 0.0, "isotope": "53Cr", "quadrupole_coupling_size_MHz": 3.97, "highest_NQR_line_MHz": 1.98}, "S1": {"Vzz_1e21_V_per_m2": 2.23, "asymmetry": 0.0, "Vzz_axis": "along c (towards a neighbouring Be)", "isotope": "33S", "quadrupole_coupling_size_MHz": 3.75, "highest_NQR_line_MHz": 1.87}, "S2": {"Vzz_1e21_V_per_m2": -3.76, "asymmetry": 0.28, "Vzz_axis": "at right angles to c", "isotope": "33S", "quadrupole_coupling_size_MHz": 6.31, "highest_NQR_line_MHz": 3.2}, "S3": {"Vzz_1e21_V_per_m2": 1.55, "asymmetry": 0.69, "Vzz_axis": "at 41° to its shortest bond (to Be)", "isotope": "33S", "quadrupole_coupling_size_MHz": 2.6, "highest_NQR_line_MHz": 1.4}}}, "ground_state": {"method": "r²SCAN", "program": "our DFT code", "energy_above_hull_meV_per_atom": 55, "magnetic_order_without_4f_moments": "antiferromagnetic"}, "notes_on_the_results": {"notes": ["In 10²¹ V/m², Vzz comes out as −8.93 (asymmetry 0.35) at Er. That isn't given as a value, since the 4f electrons are frozen as a round shell, which leaves out their own gradient.", "By Löwdin's projections, S1's p orbital along the axis of Vzz holds 1.49 electrons, and the two across it 1.59 each on average; S2's p orbital along the axis of Vzz holds 1.64 electrons, and the two across it 1.55 each on average; S3's p orbital along the axis of Vzz holds 1.55 electrons, and the two across it 1.58 each on average. These counts move charge from anions to cations, so they compare only between sites with like neighbours, and to about 0.03 electron. In our tests an imbalance of under 0.2 electron followed the gradient poorly.", "The remaining notes are on the crystal's structure and ground state.", "Without a U, the gap in r²SCAN of a compound with moments on an open d shell can be several times too narrow."]}, "run_times": {"this_property": ["Our DFT code, r²SCAN single point with electric field gradients (24 atoms, 112 k-points, spin-polarised): 36 s on 16 vCPUs (AMD EPYC).", "Our DFT code, r²SCAN single point (24 atoms, 112 k-points, spin-polarised): 50 s on 16 vCPUs (AMD EPYC).", "Together these used 23 vCPU-minutes."]}}